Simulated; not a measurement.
{"formula": "ZrTi2Pd4As4", "space_group": "Pm", "property": "orbital make-up of the electronic states", "method": {"name": "r²SCAN, with Löwdin's projections of the states", "program": "our DFT code", "known_error": "In our tests on 61 crystals, our DFT code and VASP agreed within 0.05 eV on a centre and 1 point on a share nine times in ten, but another choice of orbitals often changes a share by 10 to 60% of itself, and typically moves a centre by 0.1 eV, or by 0.3 for an early metal's d and 0.7 for a metal's p."}, "notes": ["Our DFT code projects the states on free atoms' orbitals, made orthogonal by Löwdin's method, and our own script averages over energy, so counts and shares are approximate.", "A shell's centre is the mean energy of the middle 80% of its filled states, over all its element's atoms, and its marks are the means around their 10% and 90% points. Its count includes its share of the bonds, so a formally empty shell has one too.", "Energies are from the Fermi level, and states are counted down to −12 eV, or −17 for Zr 4d, Ti 3d, As 4s and As 4p. A shell may have gaps between its marks, so its centre is a mean and needn't be a level. Weight in a distant band can pull a mark far out, and the centre too.", "Densities of states are of both spins, and are converged to about 5%, except beside narrow peaks and in dips. Those at the Fermi level are averaged over about 0.1 eV, so beside a steep edge they take in its tail.", "The rest of the states lies in shells that aren't named, such as most elements' outer s, or in no orbital, as between the atoms. Most metals' empty p shells aren't projected on, so their neighbours' counts and shares take in part of that weight."], "values": {"filled_shells": {"Zr 4d": {"electrons_per_atom": 3.0, "centre_eV": -3.02, "lower_mark_eV": -7.6, "upper_mark_eV": -0.8}, "Ti 3d": {"electrons_per_atom": 2.9, "centre_eV": -2.17, "lower_mark_eV": -5.9, "upper_mark_eV": -0.5}, "Pd 4d": {"electrons_per_atom": 9.2, "centre_eV": -3.77, "lower_mark_eV": -5.7, "upper_mark_eV": -1.7}, "As 4s": {"electrons_per_atom": 1.6, "centre_eV": -12.03, "lower_mark_eV": -12.8, "upper_mark_eV": -7.1}, "As 4p": {"electrons_per_atom": 3.7, "centre_eV": -4.12, "lower_mark_eV": -6.3, "upper_mark_eV": -1.1}}, "states_at_the_fermi_level_per_eV_per_atom": 0.16, "mean_states_per_eV_per_atom_in_ranges_from_the_fermi_level": {"−1.5 to 0 eV": 0.54, "−0.3 to 0 eV": 0.15, "0 to 0.3 eV": 0.4, "0 to 1.5 eV": 0.75}, "shares_at_the_fermi_level_percent": {"Ti 3d": 50, "Pd 4d": 18, "As 4p": 18, "Zr 4d": 10, "As 4s": 1, "the rest": 4}, "states_at_the_fermi_level_per_eV_per_atom_of_its_element": {"Zr 4d": 0.17, "Ti 3d": 0.43, "Pd 4d": 0.077, "As 4s": 0.004, "As 4p": 0.075}}, "structure": {"cell": {"a": 6.413, "b": 3.866, "c": 7.617, "beta": 90.59}, "sites": [["Zr", "1a", 0, 0, 0], ["Ti", "1b", 0.0846, 0.5, 0.379], ["Ti", "1b", 0.5775, 0.5, 0.5043], ["Pd", "1a", 0.3942, 0, 0.2527], ["Pd", "1a", 0.9037, 0, 0.6282], ["Pd", "1b", 0.1795, 0.5, 0.7485], ["Pd", "1b", 0.6853, 0.5, 0.1236], ["As", "1a", 0.3139, 0, 0.5699], ["As", "1a", 0.7995, 0, 0.3194], ["As", "1b", 0.2854, 0.5, 0.0695], ["As", "1b", 0.7543, 0.5, 0.8029]], "relaxed_in": "r²SCAN", "starting_structure": "a calculated one from the Open Quantum Materials Database"}, "ground_state": {"method": "r²SCAN", "program": "our DFT code", "energy_above_hull_meV_per_atom": 2, "magnetic_order": "none"}, "notes_on_the_results": {"notes": ["Within 1.5 eV of the Fermi level the density of states, per eV and atom and averaged over about 0.1 eV, is highest (1.08) at +1.40 eV. Within 1.5 eV of the Fermi level it is lowest (0.13) at −0.05 eV."]}, "run_times": {"this_property": ["Our DFT code, r²SCAN single point with density of states (11 atoms, 270 k-points, 1,530-point k-mesh for the density of states): 81 s on 16 vCPUs (AMD EPYC)."]}}